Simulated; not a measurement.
{"step": "Al(C2H5)3F* → Al(C2H5)2F* + C2H5*", "face": "IrAl(110)", "about": "Part of a network of reactions for the thermal atomic layer deposition of IrAl on itself. The slab was cut from the crystal at rev-vdW-DF2's lattice (a = 3.006 Å), and is 6.5 Å thick, with its lowest 50% of atoms held and Al and Ir outermost. In rev-vdW-DF2 it had the lowest surface energy, by only 1 to 3%, of 8 endings of 5 low-index faces that aren't polar, each in its smallest cell, at chemical potentials midway between those of the film's equilibria with its two neighbouring solids. In rev-vdW-DF2's tests of this slab with Cl, CO and an adatom, a finer k-mesh than the energies' moved an energy of adsorption by up to 0.04 eV (2.2%), a wider cell (where the site was the same) by 0.02 eV (1.0%), and more held layers by 0.08 eV (4.1%), where the percentages are of those energies' mean size.", "method": "Plane-wave PAW DFT in our DFT code. rev-vdW-DF2 made the structures and vibrations, from starts that learned potentials proposed, and r²SCAN+rVV10, optB88-vdW and RPBE are single points on those structures. optB88-vdW is close kin to rev-vdW-DF2, so their agreement shows little, and RPBE has no dispersion, so it binds large fragments too weakly. A star marks what is adsorbed. Each fragment is alone in its cell on a clean face, where a film that grows is crowded and rough. Energies are electronic, with no zero-point energy unless they say so. The slab is Al32Ir32, with its lowest 32 atoms held, in a cell of 1.02 nm² by 25 Å, with a dipole correction. Its k-mesh is 2×2 shifted for structures and 3×3 for energies, which are extrapolated from a Gaussian smearing of 0.2 eV. Each energy had a search for lower electronic states. rev-vdW-DF2's also tested for a magnet, and the other methods have spin only where it found one. Wavenumbers are with the slab held still, so by the reduced mass the stretch of a bond to one of its atoms is too low, by up to about half where that atom is much the lighter. Reactants and products are each at their lowest found, and apart, from runs that aren't among those timed here. Atoms count as bonded within 1.22 times the sum of their covalent radii plus 0.1 Å, and hollows of different stacking aren't told apart.", "search": "The learned potential PET-MAD began 18 scans and 40 guesses with the bonds half made, and refined the lowest, which it also tried at 24 other places. Another learned potential climbed from 32 copies of the lowest tops. DFT tried 3 of the lowest paths, and a lower one may exist. Moves between sites and conformers are taken to be faster than the step. One calculator jumped between all these structures, which is the likely cause of any warning on its trajectory's energy.", "known_errors": ["Against 15 barriers of small molecules on Ru, Rh, Ir and NiAl, derived from measurements (three are those of functionals that match molecular beams, one of them RPBE), the mean absolute error was 0.41 eV (46% of the mean size) in rev-vdW-DF2, 0.50 (55%) in r²SCAN+rVV10, 0.35 (39%) in optB88-vdW and 0.16 (18%) in RPBE. On average rev-vdW-DF2 put the 7 from the gas 0.56 eV (77%) too low, the 5 splittings on the surface 0.29 eV (31%) too low and the 3 recombinations 0.28 eV (22%) too high. In rev-vdW-DF2, 29 differences between them of over 0.2 eV (0.87 on average) were 58% off, and 86% had the right sign. So rev-vdW-DF2 missed our pass mark (0.2 eV and 25%, with differences under 50% off and 85% right in sign). RPBE met it. Trends between faces are barely tested. No measured case had a halogen, a precursor or a large ligand, or was on Mo or a silicide.", "In all 26 whole reactions that were checked against tabulated enthalpies (of metal halides, carbonyls and RuO₄), all four methods put the way from the gaseous precursor to the film too far uphill, by a mean 1.6 to 1.9 eV a molecule (47% to 57% of the mean size). Their spread doesn't show this error, and how it's shared among the steps is unknown.", "A random 162 steps were searched again on PET-MAD alone, about three times as hard and from another seed. In rev-vdW-DF2 its top was over 0.1 eV lower (about 14% of a typical barrier) in 24, and that much higher in 11. Only 10 of the lower ones were converged saddles that lead to the products, and those were at most 0.5 eV lower.", "As a test of the program alone, VASP made r²SCAN+rVV10 single points on the same structures for 1099 steps of smaller fragments without spin. Its barriers differed from our DFT code's by a mean 0.004 eV (0.6% of their mean size), and by at most 0.03."], "outcome": "The top is a saddle that was converged on DFT's forces, with a negative curvature along its mode. DFT relaxations from its two sides gave the structures before and after it. Those could stop at 0.05 eV/Å, so either may be a shelf and no true minimum.", "top_above_the_reactants_eV": {"rev-vdW-DF2": 0.15, "r²SCAN+rVV10": 0.15, "optB88-vdW": 0.19, "RPBE": 0.11, "range": "0.08 eV, 53% of their mean size (0.04 eV without RPBE)"}, "reaction_energy_eV": {"rev-vdW-DF2": -0.79, "r²SCAN+rVV10": -0.71, "optB88-vdW": -0.82, "RPBE": -1.1, "range": "0.39 eV, 46% of their mean size (0.11 eV without RPBE)", "signs": "agree"}, "rates": {"about": "By transition-state theory, at kT/h over the highest in free energy of the top and the two sides, with no tunnelling, diffusion or count of equivalent paths. Where two fragments meet, a constant is per site, and is to be multiplied by both coverages. The adsorbate's atoms vibrate harmonically on a rigid slab, with imaginary modes and those under 50 cm⁻¹ raised to that, which understates the entropy of what is loosely bound.", "°C": [200, 300, 400], "forward": {"rev-vdW-DF2_zero_point_change_to_the_top_eV": -0.09, "rev-vdW-DF2_prefactor_over_the_top_at_300_°C_per_s": "3.9e+13", "log10_rate_constant_per_s": {"rev-vdW-DF2": [12.8, 13.0, 13.1], "r²SCAN+rVV10": [12.8, 13.0, 13.1], "optB88-vdW": [12.4, 12.7, 12.9], "RPBE": [13.0, 13.1, 13.1], "range": [0.6, 0.4, 0.2], "range_without_RPBE": [0.4, 0.3, 0.2]}}, "backward": {"rev-vdW-DF2_zero_point_change_to_the_top_eV": -0.06, "rev-vdW-DF2_prefactor_over_the_top_at_300_°C_per_s": "1.4e+12", "log10_rate_constant_per_s": {"rev-vdW-DF2": [2.7, 4.4, 5.6], "r²SCAN+rVV10": [3.5, 5.0, 6.1], "optB88-vdW": [2.0, 3.8, 5.1], "RPBE": [-0.3, 1.8, 3.3], "range": [3.8, 3.2, 2.8], "range_without_RPBE": [1.5, 1.2, 1.0]}}}, "in_rev-vdW-DF2": {"apart": {"Al(C2H5)3F*": "Al to 2 Al and 2 Ir; C to 1 Al and 1 Ir; H to 1 Al; C to 1 Ir; F to 1 Al", "Al(C2H5)2F*": "Al to 2 Al and 2 Ir; C to 1 Ir; F to 1 Al", "C2H5*": "C to 1 Ir"}, "along_the_path": {"before": {"eV_against_the_top_on_the_structures_mesh": -0.23, "parting_Al1–C2_Å": 2.4, "bonded": "Al to 2 Al and 2 Ir; C to 1 Ir; C to 1 Al and 1 Ir; H to 1 Al; F to 1 Al"}, "top": {"eV_against_the_top_on_the_structures_mesh": 0.0, "parting_Al1–C2_Å": 3.29, "bonded": "Al to 2 Al and 2 Ir; C to 1 Ir (×2); F to 1 Al"}, "after": {"eV_against_the_top_on_the_structures_mesh": -1.05, "parting_Al1–C2_Å": 4.22, "bonded": "Al to 2 Al and 2 Ir; C to 1 Ir (×2); F to 1 Al"}}, "at_the_top": {"bonds_to_the_slab_Å": {"Al1–Ir(s)": [2.51, 2.56], "Al1–Al(s)": [2.79, 3.0], "C2–Ir(s)": [2.33], "C9–Ir(s)": [2.27], "F23–Al(s)": [1.93]}, "own_bonds_Å": {"C2–H4": 1.14, "C2–C5": 1.53, "Al1–C9": 2.44, "C9–C12": 1.53, "Al1–C16": 1.98, "C16–C19": 1.54, "Al1–F23": 1.84}, "bader_charge_e": -0.01, "bader_charges_e": {"Al1": 2.19, "C2": -0.27, "C5": 0.01, "C9": -0.24, "C12": 0.02, "C16": -0.65, "C19": 0.03, "F23": -0.95}, "work_function_eV": {"clean": 5.22, "with_it": 4.33}, "d_band_centre_of_the_bonded_atoms_when_clean_eV": -1.69, "largest_move_of_a_slab_atom_Å": 0.29, "wavenumbers_cm-1": "212i 50 60 74 95 109 125 143 153 173 186 200 219 224 232 242 259 278 288 304 312 389 401 484 599 606 644 884 901 937 945 951 971 976 980 1013 1114 1156 1177 1210 1218 1265 1345 1346 1362 1370 1396 1400 1421 1425 1434 1443 1451 1456 2498 2777 2829 2874 2914 2914 2915 2927 2959 2970 2977 2983 2992 2994 3006", "structure_Å": "Al1 0.00 0.00 1.94; C2 2.11 2.52 1.86; H3 1.12 2.50 2.33; H4 2.29 3.65 1.85; C5 3.19 1.88 2.74; H6 4.19 2.27 2.50; H7 2.99 2.11 3.80; H8 3.24 0.79 2.65; C9 -1.84 -1.60 2.07; H10 -2.94 -1.39 2.01; H11 -1.61 -0.84 2.85; C12 -1.67 -2.96 2.74; H13 -0.62 -3.25 2.84; H14 -2.17 -3.76 2.15; H15 -2.13 -2.96 3.75; C16 0.84 -0.41 3.69; H17 0.02 -0.69 4.38; H18 1.26 0.52 4.10; C19 1.91 -1.51 3.68; H20 2.76 -1.28 3.02; H21 2.32 -1.69 4.69; H22 1.51 -2.47 3.32; F23 -1.36 1.23 2.11; Al(s) -1.76 1.31 0.22; Al(s) 1.81 -1.29 -0.06; Ir(s) -0.87 -1.37 0.02; Ir(s) 0.99 1.23 -0.08; Ir(s) 2.58 3.56 -0.17"}}, "run_times": ["a search for a fragment's poses with the learned potential PET-MAD (87 atoms): 823 s on 16 vCPUs (Intel Xeon).", "a search for a step's saddles with the learned potential PET-MAD (87 atoms): 958 s on 16 vCPUs (Intel Xeon).", "rev-vdW-DF2 search for a saddle and its ends in our DFT code, with the learned potential PET-MAD choosing the steps, 6 runs (87 atoms): 194 to 1,301 s each on 16 vCPUs (AMD EPYC, Intel Xeon).", "rev-vdW-DF2 relaxation of a slab in our DFT code (64 atoms): 18 s on 16 vCPUs (AMD EPYC).", "rev-vdW-DF2 single point on a slab in our DFT code, with a search for lower electronic states, 3 runs (64 to 87 atoms): 13 to 180 s each on 16 vCPUs (AMD EPYC).", "r²SCAN+rVV10 single point on a slab in our DFT code, with a search for lower electronic states, 2 runs (64 to 87 atoms): 79 to 159 s each on 16 vCPUs (AMD EPYC, Intel Xeon).", "optB88-vdW single point on a slab in our DFT code, with a search for lower electronic states, 2 runs (64 to 87 atoms): 30 to 62 s each on 16 vCPUs (AMD EPYC, Intel Xeon).", "RPBE single point on a slab in our DFT code, with a search for lower electronic states, 2 runs (64 to 87 atoms): 19 to 26 s each on 16 vCPUs (AMD EPYC).", "searches for saddles and their ends with a learned potential, and not DFT (87 atoms): 21 s on one shared H100.", "rev-vdW-DF2 force constants of an adsorbate by finite differences in our DFT code, 4 runs (87 atoms): 381 to 616 s each on 16 vCPUs (AMD EPYC, Intel Xeon)."]}